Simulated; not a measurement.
{"formula": "Cs4TlSbCl12", "space_group": "I4_1/amd", "property": "refractive index and optical absorption", "method": {"name": "r²SCAN+rVV10 by independent particles, moved to HSE06's gap, without excitons, local fields, phonons or spin–orbit coupling", "program": "dft", "known_error": "In our tests on 54 crystals with direct gaps over 1.2 eV, it missed the refractive index measured below the gap by 3% on average, while Abbe numbers were about a quarter too high, and absorption near the edge was often only half the measured."}, "notes": ["If p, d or f levels of Tl and Sb form a band edge, spin–orbit coupling mixes them, which can brighten a weak or forbidden transition, though not one that parity forbids.", "The onsets share the error of HSE06's gap. In our tests on 31 oxides and halides of Zn, Cd, Ga, In, Ge, Sn or Sb, HSE06's gap was nearly always narrower than the measured one, by 0.55 eV on average.", "The remaining notes are on the crystal's structure and ground state.", "The gap of a halide in r²SCAN+rVV10 is typically 25 to 35% too narrow, by our tests."], "caution": "Some of these results are doubtful; see the notes after them.", "values": {"refractive_index_at_long_wavelengths": 1.83, "electronic_permittivity": 3.33, "refractive_index_at_589_nm": 1.93, "refractive_index_at_589_nm_by_polarisation": {"across c": 1.93, "along c": 1.92}, "birefringence_at_long_wavelengths": 0.005, "birefringence_at_589_nm": 0.017, "abbe_number": null, "onset_of_direct_absorption_at_1_per_μm_eV": 2.31, "onset_above_band_gap_eV": 0.38, "onset_of_direct_absorption_at_10_per_μm_eV": 4.09, "direct_absorption_at_589_nm_per_μm": 0.19, "efficiency_of_an_ideal_solar_cell_0.5_μm_thick_by_direct_absorption_percent": 14.3}, "structure": {"origin_choice": 2, "cell": {"a": 10.295, "c": 20.681}, "sites": [["Cs", "16f", 0.2282, 0, 0], ["Tl", "4a", 0, 0.75, 0.125], ["Sb", "4b", 0, 0.25, 0.375], ["Cl", "8e", 0, 0.25, 0.2591], ["Cl", "8e", 0, 0.25, 0.7494], ["Cl", "16h", 0, -0.0036, 0.871], ["Cl", "16h", 0, 0.0173, 0.3762]], "relaxed_in": "r²SCAN+rVV10", "starting_structure": "a calculated one from the Materials Project"}, "ground_state": {"method": "r²SCAN+rVV10", "program": "dft", "energy_above_hull_meV_per_atom": 0, "magnetic_order": "none"}, "notes_on_the_results": {"notes": ["Every transition is moved up by 0.72 eV, which makes the least direct gap 1.93 eV, as in HSE06. That is also its band gap. The calculated cell is nearly 8 copies of a smaller one, whose bands it folds together, so the least direct gap here may be an indirect gap of that smaller cell.", "The transition across r²SCAN+rVV10's least direct gap, at Γ in this cell's folded zone, is forbidden or nearly so: its Kane energy 2|p|²/m is under 0.01 eV. No transition at that point up to 3.0 eV higher has a mean Kane energy of 1 eV.", "Direct absorption that is under 1 per μm, but can still matter in a thick piece, begins at the least direct gap of 1.93 eV.", "The polarisations' onsets lie close together: their spread, from where one reaches 1 per μm to where all do, is 0.06 eV.", "Up to 9 eV, the mean ε₂, smoothed by 0.1 eV, has 5 peaks, of which the lowest in energy and the most prominent are 0.70 at 2.9 eV, 1.4 at 4.2 eV, 2.5 at 5.9 eV and 2.9 at 7.3 eV.", "Light of 589 nm lies above the direct gap, so the index there is the real part of a complex one, which we haven't tested and which can change fast with the wavelength. The mean index rises by 0.0159 from 656 to 486 nm, for an Abbe number of 58.5, which doesn't count, since the crystal absorbs at or near those wavelengths.", "Sunlight (AM1.5G) offers 16.2 mA/cm² above the band gap of 1.93 eV, of which a film 500 nm thick on a mirror, with no reflection at its front, absorbs 9.6. With only the radiative loss of a perfect absorber with that gap, a film's efficiency would be 14.3%.", "The remaining notes are on the crystal's structure and ground state.", "Learned potentials relaxed some other structures of this formula and put them higher, and DFT didn't calculate them, so one may still be lower."]}, "run_times": {"this_property": ["HSE06 single point with band energies (36 atoms, 9 k-points, bands at 4 k-points): 52 s on 32 vCPUs (AMD EPYC).", "r²SCAN+rVV10 single point with independent-particle optics (36 atoms, 16 k-points, 339 bands, k·p interpolation between the k-points): 2.6 min on 4 vCPUs (AMD EPYC).", "r²SCAN+rVV10 single point with independent-particle optics (36 atoms, 16 k-points, 1 k-point for the optics, 57 empty bands): 41 s on 16 vCPUs (AMD EPYC).", "Together these used 49 vCPU-minutes."]}}